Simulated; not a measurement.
{"material": "amorphous SiO₂/largely crystalline HfO₂ with an oxide layer of 50% Nb and 50% Sc, at 10.9×10¹⁴ cations/cm²", "family": "thinner and thicker dipole layers between amorphous silica and largely crystalline hafnia", "design": {"dopant": "Nb", "codopant": "Sc", "share": 50, "cations": 12}, "added_cations_1e14_per_cm2": {"Nb": 5.44, "Sc": 5.44}, "method": "Learned potentials made this structure. NEP89 quenched the two films, and PET-MAD relaxed them, and then, with every mass set to 25 u, melted the middle of the stack at 5000 K, held it at 3200 K for 4.5 ps, cooled it to 1400 K in 9 ps and then to 100 K, and relaxed it. r²SCAN at 500 eV (PAW, Γ point, dipole correction) then relaxed it for up to 12 steps, towards 0.12 eV/Å. Atoms tagged 0 stayed where the potentials put them, and those tagged 2 moved as one body. The undoped stacks' and crystalline oxides' values were calculated beforehand in the DFT code, with the same PAW files. A threshold shift is the vacuum step of a blank, which is the same stack with a layer of HfO₂, less this stack's. The blank's layer has as many cations as this one. What HSE06 adds to the blank is taken from a blank with eight. No cell was tested for whether bonds still join the silica to the hafnia.", "check_against_measurements": "At this dose the method failed its check. With La, Al and Y, mean shifts from the blank were 0.37 V off, where predicting no shift gives 0.29, though the three came out in the measured order. From the stack with no layer, which wasn't the check's zero, they were 0.20 V off. The measured values were interpolated or scaled from other doses, and the other elements and quantities are unchecked at this one. No measured shift was compared for Nb. Measured with Sc alone, in other stacks: −0.05 V for a whole film of its oxide, with fixed charge taken out (Adachi et al., ECS Transactions 11(4), 157, 2007).", "limits": "There is no silicon channel, gate metal or fixed charge, and the layer was put at the interface by hand. The potentials have no explicit long-range electrostatics. PET-MAD's energies favour large dipoles more than r²SCAN's do, so it probably exaggerates differences between layers. The slab's free faces can set its gap. The melt's height is fixed by an assumed volume for each oxide, which the added thickness mostly repeats.", "note": "This is one small glass. Its step scatters from glass to glass by 0.6 to 1.2 V, depending on the layer, so only the mean of many is a prediction. A state's shares are as the DFT code divides it among the atoms, and another division would give other shares.", "zero_of_the_shifts": "The blank only adds HfO₂ to HfO₂, which should shift nothing, yet its vacuum step lies 0.41 ± 0.05 V from that of the stack with no layer, for an unknown cause. So the zero of these shifts is unsure by about that much, and those from the blank were mostly more negative than the measured ones. This layer's mean shift is negative from the blank and positive from the stack with no layer, so the calculation doesn't show which way it moves a threshold.", "threshold_shift_of_all_cells_V": {"mean": -0.199, "standard_error": 0.065, "cells": 128, "mean_from_the_stack_with_no_layer": 0.211}, "r2SCAN": {"vacuum_step_hafnia_less_silica_eV": -1.663, "slab_gap_eV": 2.876, "highest_filled_state_shares": {"Si": 0.0, "O": 0.94, "Hf": 0.06, "Nb": 0.0, "Sc": 0.0}, "lowest_empty_state_shares": {"Si": 0.0, "O": 0.3, "Hf": 0.02, "Nb": 0.63, "Sc": 0.04}, "threshold_shift_V": 1.021, "largest_force_left_eV_per_angstrom": 0.074, "dopants": {"Nb": {"effective_coordination_number": 4.46, "oxygen_bond_angstrom": 1.914, "share_of_its_oxygens_on_Si": 0.21, "share_of_its_oxygens_on_Hf": 0.55}, "Sc": {"effective_coordination_number": 5.11, "oxygen_bond_angstrom": 2.086, "share_of_its_oxygens_on_Si": 0.22, "share_of_its_oxygens_on_Hf": 0.59}}, "Si_O_Si_bridges": 43, "oxygens_on_one_Si": 10, "O_O_bonds": 0}, "structure_from_the_learned_potentials": {"cell_angstrom": [10.5, 10.5, 31.0], "elements": "Si Si O O Si O Si O Si Si O O O O O O Si O O Si O O Si O O O O O Si O O O O Si O O Si Si O O Si O Si Si O O Si Si O O O O O O Si O O O O O O O Si O O Si O Si Si O O Si O O O O O O Hf O Hf O O O Hf O O O O O O O Hf O O Hf O O O Hf O Hf Hf Hf Hf O Hf O Hf Hf O Hf O O O O O Hf O O Hf Hf O O Hf Hf O O O O O O O O O Hf Hf O O O Hf O Hf Hf Nb O O Nb O Sc O O Sc O O Nb Sc O O Nb O O O Sc O O O O Nb O Sc O O O O O O O Sc Nb", "tags": "010100001110000111011110010011111110011000011100010101100011100111101110222111122111211111221222111121221221211221212112212121111211122211211112111111111111111111111111111111111111", "positions_angstrom": [[4.026, 0.804, 6.235], [9.478, 4.006, 13.857], [7.85, 9.579, 5.388], [7.474, 6.489, 10.386], [6.425, 9.243, 6.146], [7.815, 1.216, 8.602], [9.622, 6.257, 6.064], [5.628, 2.714, 8.882], [4.015, 7.742, 11.722], [2.128, 1.898, 11.245], [1.627, 5.595, 11.557], [0.784, 2.546, 5.544], [5.471, 4.987, 5.595], [0.204, 5.222, 5.363], [9.85, 6.064, 7.682], [5.594, 8.133, 11.597], [7.22, 2.55, 9.359], [1.882, 9.768, 9.487], [6.724, 6.075, 7.656], [6.999, 5.483, 9.171], [10.352, 4.586, 9.898], [3.283, 4.238, 10.094], [0.433, 4.5, 11.418], [9.876, 7.841, 5.717], [8.093, 5.905, 5.554], [3.925, 6.73, 12.989], [2.8, 4.302, 5.483], [1.184, 4.244, 7.556], [6.955, 7.215, 11.804], [9.742, 4.795, 12.466], [1.678, 6.228, 9.045], [2.237, 1.834, 9.591], [6.386, 1.168, 12.949], [4.62, 3.982, 9.18], [5.593, 5.065, 9.844], [3.598, 0.368, 7.768], [8.024, 10.09, 8.512], [2.618, 5.731, 10.27], [6.625, 6.269, 13.17], [4.524, 2.376, 6.078], [1.084, 0.961, 5.847], [5.212, 10.276, 5.762], [9.383, 9.387, 5.958], [9.01, 9.381, 11.426], [0.961, 1.319, 15.981], [3.548, 1.916, 11.961], [1.238, 4.073, 5.944], [2.177, 0.593, 8.557], [4.113, 4.438, 7.736], [7.566, 2.352, 10.938], [6.049, 7.687, 5.748], [3.701, 6.888, 10.394], [2.629, 0.649, 5.366], [8.306, 9.515, 9.969], [7.807, 1.597, 12.373], [6.734, 9.429, 7.748], [9.28, 9.691, 7.564], [1.032, 0.646, 7.434], [7.807, 4.047, 8.969], [1.062, 3.046, 11.671], [2.835, 8.863, 11.804], [10.432, 10.447, 5.265], [4.257, 4.004, 6.178], [8.815, 0.32, 12.18], [5.697, 7.773, 15.523], [1.549, 9.587, 11.073], [0.074, 8.915, 11.3], [0.467, 5.274, 8.576], [2.868, 6.762, 16.313], [8.197, 8.19, 12.155], [3.313, 5.511, 15.356], [6.55, 6.152, 6.061], [5.407, 9.87, 24.923], [7.873, 8.45, 23.58], [2.858, 9.993, 25.036], [3.483, 8.437, 19.461], [9.318, 5.481, 18.879], [0.059, 1.25, 22.971], [7.566, 6.585, 15.452], [10.381, 10.021, 25.079], [9.709, 1.447, 24.726], [6.555, 4.916, 19.414], [0.089, 8.36, 23.012], [9.184, 3.295, 20.627], [9.476, 4.784, 24.593], [7.274, 9.358, 17.181], [3.246, 0.479, 14.726], [1.284, 6.728, 21.342], [5.356, 4.943, 22.96], [0.166, 4.827, 22.961], [2.969, 6.651, 24.964], [7.897, 4.599, 23.409], [5.139, 1.34, 20.869], [0.473, 3.11, 24.873], [8.342, 6.476, 25.054], [6.629, 10.055, 23.353], [8.682, 2.895, 17.349], [3.706, 1.425, 19.186], [6.612, 6.748, 21.445], [2.348, 3.158, 19.468], [5.437, 1.394, 23.117], [4.984, 8.381, 20.886], [4.112, 8.333, 24.474], [1.802, 3.106, 23.347], [7.974, 9.968, 19.134], [2.625, 8.36, 23.06], [1.514, 10.056, 23.43], [9.55, 10.134, 17.682], [4.164, 1.147, 24.727], [10.213, 1.372, 20.89], [4.131, 6.474, 20.933], [9.534, 8.126, 24.631], [0.282, 6.536, 24.935], [5.31, 8.404, 22.881], [2.703, 4.898, 23.119], [8.837, 1.314, 19.351], [5.69, 1.837, 25.735], [5.079, 4.621, 20.955], [9.214, 9.976, 20.891], [8.56, 3.056, 25.435], [6.838, 6.425, 23.536], [10.376, 4.89, 20.913], [7.948, 0.966, 24.005], [1.186, 3.025, 21.286], [4.232, 5.034, 24.628], [7.616, 6.64, 19.721], [5.83, 1.618, 15.582], [3.953, 10.198, 21.109], [8.969, 8.077, 19.167], [3.388, 3.111, 24.797], [1.243, 9.965, 21.228], [2.108, 10.061, 17.582], [1.171, 3.222, 17.744], [5.461, 6.863, 24.91], [2.642, 1.242, 23.205], [1.596, 6.56, 23.366], [7.566, 2.911, 19.168], [6.429, 2.932, 20.904], [5.92, 4.389, 25.415], [3.851, 3.036, 21.179], [2.529, 10.204, 19.576], [1.526, 6.223, 17.105], [10.357, 8.263, 20.869], [6.75, 2.904, 24.495], [10.368, 6.736, 17.969], [4.071, 6.829, 17.48], [4.722, 10.086, 17.235], [4.851, 5.458, 14.062], [4.649, 3.772, 13.56], [10.291, 1.632, 17.623], [6.002, 5.105, 15.592], [8.068, 8.412, 14.779], [2.689, 6.536, 19.566], [0.929, 7.89, 19.107], [1.376, 0.542, 11.73], [4.993, 1.559, 17.243], [1.751, 3.147, 15.895], [3.61, 2.636, 16.758], [1.343, 4.973, 19.574], [8.971, 9.661, 15.835], [6.15, 3.169, 17.592], [9.173, 6.551, 21.2], [6.88, 6.608, 17.499], [4.606, 1.624, 13.56], [0.341, 3.682, 14.616], [8.477, 2.697, 13.484], [3.884, 4.59, 19.08], [8.489, 4.784, 14.914], [1.968, 10.088, 15.737], [6.319, 8.351, 19.322], [7.599, 2.71, 15.697], [1.024, 1.303, 19.392], [2.66, 8.188, 15.637], [9.364, 7.189, 16.53], [6.503, 10.196, 21.297], [8.502, 0.883, 15.469], [0.232, 9.446, 15.143], [6.348, 1.075, 18.98], [5.387, 5.087, 17.624], [5.61, 8.416, 17.212]]}, "structure_after_r2SCAN": {"cell_angstrom": [10.5, 10.5, 31.0], "elements": "Si Si O O Si O Si O Si Si O O O O O O Si O O Si O O Si O O O O O Si O O O O Si O O Si Si O O Si O Si Si O O Si Si O O O O O O Si O O O O O O O Si O O Si O Si Si O O Si O O O O O O Hf O Hf O O O Hf O O O O O O O Hf O O Hf O O O Hf O Hf Hf Hf Hf O Hf O Hf Hf O Hf O O O O O Hf O O Hf Hf O O Hf Hf O O O O O O O O O Hf Hf O O O Hf O Hf Hf Nb O O Nb O Sc O O Sc O O Nb Sc O O Nb O O O Sc O O O O Nb O Sc O O O O O O O Sc Nb", "tags": "010100001110000111011110010011111110011000011100010101100011100111101110222111122111211111221222111121221221211221212112212121111211122211211112111111111111111111111111111111111111", "positions_angstrom": [[4.026, 0.804, 6.235], [9.528, 4.035, 13.763], [7.85, 9.579, 5.388], [7.556, 6.481, 10.321], [6.425, 9.243, 6.146], [7.815, 1.216, 8.602], [9.622, 6.257, 6.064], [5.628, 2.714, 8.882], [4.097, 7.761, 11.605], [2.175, 1.922, 11.202], [1.67, 5.649, 11.514], [0.784, 2.546, 5.544], [5.471, 4.987, 5.595], [0.204, 5.222, 5.363], [9.85, 6.064, 7.682], [5.678, 8.138, 11.476], [7.232, 2.557, 9.325], [1.926, 9.776, 9.49], [6.724, 6.075, 7.656], [7.037, 5.47, 9.138], [10.385, 4.561, 9.889], [3.313, 4.28, 10.09], [0.504, 4.526, 11.389], [9.876, 7.841, 5.717], [8.093, 5.905, 5.554], [4.014, 6.703, 12.832], [2.8, 4.302, 5.483], [1.184, 4.244, 7.556], [7.038, 7.229, 11.708], [9.789, 4.848, 12.397], [1.672, 6.249, 9.01], [2.2, 1.861, 9.555], [6.492, 1.099, 12.836], [4.642, 3.998, 9.175], [5.641, 5.062, 9.845], [3.598, 0.368, 7.768], [8.024, 10.09, 8.512], [2.645, 5.776, 10.211], [6.715, 6.28, 13.067], [4.524, 2.376, 6.078], [1.084, 0.961, 5.847], [5.212, 10.276, 5.762], [9.383, 9.387, 5.958], [9.09, 9.39, 11.388], [1.059, 1.322, 15.75], [3.639, 1.931, 11.82], [1.238, 4.073, 5.944], [2.177, 0.593, 8.557], [4.113, 4.438, 7.736], [7.632, 2.391, 10.893], [6.049, 7.687, 5.748], [3.726, 6.946, 10.27], [2.629, 0.649, 5.366], [8.34, 9.521, 9.96], [7.895, 1.6, 12.291], [6.734, 9.429, 7.748], [9.28, 9.691, 7.564], [1.032, 0.646, 7.434], [7.828, 4.037, 8.908], [1.143, 3.081, 11.682], [2.928, 8.884, 11.773], [10.432, 10.447, 5.265], [4.257, 4.004, 6.178], [8.93, 0.34, 12.129], [5.744, 7.788, 15.314], [1.621, 9.605, 11.074], [0.152, 8.928, 11.292], [0.467, 5.274, 8.576], [2.945, 6.781, 16.101], [8.282, 8.18, 12.087], [3.386, 5.493, 15.191], [6.55, 6.152, 6.061], [5.416, 9.899, 24.679], [7.882, 8.479, 23.336], [2.866, 10.022, 24.792], [3.554, 8.465, 19.21], [9.432, 5.542, 18.64], [0.063, 1.288, 22.728], [7.618, 6.642, 15.235], [10.389, 10.05, 24.835], [9.718, 1.476, 24.482], [6.63, 4.938, 19.203], [0.102, 8.374, 22.772], [9.233, 3.33, 20.378], [9.485, 4.813, 24.349], [7.341, 9.382, 16.96], [3.34, 0.498, 14.53], [1.32, 6.749, 21.097], [5.368, 4.977, 22.708], [0.178, 4.854, 22.714], [2.977, 6.68, 24.72], [7.906, 4.628, 23.165], [5.167, 1.345, 20.632], [0.481, 3.139, 24.628], [8.351, 6.505, 24.81], [6.637, 10.084, 23.109], [8.755, 2.979, 17.176], [3.766, 1.428, 18.933], [6.664, 6.826, 21.208], [2.396, 3.164, 19.213], [5.446, 1.423, 22.873], [5.034, 8.403, 20.644], [4.121, 8.362, 24.23], [1.811, 3.135, 23.103], [8.05, 9.995, 18.88], [2.634, 8.389, 22.816], [1.522, 10.085, 23.186], [9.647, 10.133, 17.471], [4.173, 1.176, 24.483], [10.274, 1.385, 20.634], [4.196, 6.485, 20.649], [9.543, 8.155, 24.387], [0.291, 6.565, 24.691], [5.312, 8.431, 22.642], [2.711, 4.927, 22.875], [8.902, 1.335, 19.107], [5.698, 1.866, 25.491], [5.112, 4.613, 20.708], [9.244, 9.989, 20.644], [8.568, 3.085, 25.191], [6.847, 6.454, 23.292], [10.438, 4.92, 20.657], [7.956, 0.995, 23.761], [1.217, 3.029, 21.037], [4.24, 5.063, 24.384], [7.666, 6.671, 19.486], [5.908, 1.631, 15.394], [3.966, 10.22, 20.875], [9.034, 8.095, 18.913], [3.397, 3.14, 24.553], [1.262, 10.008, 20.998], [2.174, 10.053, 17.333], [1.235, 3.233, 17.5], [5.469, 6.892, 24.666], [2.651, 1.271, 22.961], [1.604, 6.589, 23.122], [7.63, 2.93, 18.964], [6.455, 2.938, 20.677], [5.929, 4.418, 25.17], [3.876, 3.046, 20.947], [2.567, 10.212, 19.333], [1.601, 6.31, 16.926], [10.395, 8.284, 20.64], [6.758, 2.932, 24.251], [10.41, 6.843, 17.731], [4.142, 6.851, 17.271], [4.787, 10.099, 17.002], [4.925, 5.428, 13.896], [4.762, 3.737, 13.405], [10.332, 1.663, 17.345], [6.08, 5.112, 15.414], [8.083, 8.498, 14.582], [2.757, 6.561, 19.293], [0.994, 7.954, 18.9], [1.459, 0.56, 11.739], [5.063, 1.566, 17.043], [1.868, 3.132, 15.669], [3.704, 2.675, 16.547], [1.447, 4.977, 19.362], [9.048, 9.698, 15.62], [6.226, 3.187, 17.377], [9.214, 6.573, 20.962], [6.948, 6.636, 17.284], [4.714, 1.598, 13.406], [0.392, 3.712, 14.506], [8.531, 2.727, 13.39], [3.962, 4.576, 18.829], [8.546, 4.816, 14.811], [2.043, 10.091, 15.496], [6.381, 8.379, 19.086], [7.641, 2.78, 15.552], [1.08, 1.309, 19.131], [2.751, 8.192, 15.388], [9.419, 7.287, 16.28], [6.513, 10.212, 21.065], [8.63, 0.965, 15.371], [0.298, 9.465, 14.909], [6.409, 1.088, 18.74], [5.452, 5.092, 17.409], [5.672, 8.439, 16.999]]}, "run_times": ["melt and quench of 2 cells with the learned potential PET-MAD, 64 runs (180 atoms): 2,268 to 5,567 s each on 4 vCPUs (AMD EPYC, Intel Xeon).", "r²SCAN relaxation, 128 runs (180 atoms): 93 to 1,139 s each on 16 vCPUs (AMD EPYC, Intel Xeon).", "HSE06 single point, 4 runs (180 atoms): 490 to 1,133 s each on 16 vCPUs (AMD EPYC, Intel Xeon)."]}